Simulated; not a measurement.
{"formula": "MgMnP2O7", "space_group": "P-1", "property": "refractive index and optical absorption", "method": {"name": "r²SCAN+U by independent particles, moved to HSE06's gap, without excitons, local fields, phonons or spin–orbit coupling", "program": "dft", "known_error": "We have no test on magnets, and in our tests on 54 other crystals with direct gaps over 1.2 eV, it missed the refractive index measured below the gap by 3% on average."}, "notes": ["In a magnet one shift for all transitions is crude, and those within an ion's own shell, which colour many such crystals, are missing.", "The onsets share the error of HSE06's gap. We have no test on such salts of divalent manganese, and in our tests on ten ionic halides without moments, to which it gave 4 to 6 eV, HSE06 was 1.1 to 2.6 eV narrower than the measured band gap.", "The remaining notes are on the crystal's structure and ground state.", "In our tests on oxides of divalent Mn or Ni, the gap in r²SCAN with a U was mostly too narrow, by up to 1.8 eV.", "r²SCAN+U can choose the wrong magnetic order, or give one to a crystal that really has none."], "caution": "Some of these results are doubtful; see the notes after them.", "structure": {"cell": {"a": 5.323, "b": 6.516, "c": 7.435, "alpha": 80.29, "beta": 84.72, "gamma": 72.49}, "sites": [["Mg", "2i", 0.1727, 0.3465, 0.3547], ["Mn", "2i", 0.2008, 0.8425, 0.8442], ["P", "2i", 0.2791, 0.8101, 0.3884], ["P", "2i", 0.2926, 0.3149, 0.9172], ["O", "2i", 0.1101, 0.6543, 0.4233], ["O", "2i", 0.1184, 0.0468, 0.3359], ["O", "2i", 0.1382, 0.5378, 0.8248], ["O", "2i", 0.1437, 0.147, 0.9279], ["O", "2i", 0.3948, 0.3182, 0.102], ["O", "2i", 0.4411, 0.7571, 0.2011], ["O", "2i", 0.4634, 0.779, 0.54]], "relaxed_in": "r²SCAN+U (U = 1.7 eV on Mn)", "starting_structure": "a calculated one from the Materials Project"}, "values": {"refractive_index_at_long_wavelengths": 1.66, "electronic_permittivity": 2.74, "refractive_index_at_589_nm": 1.67, "refractive_index_at_589_nm_by_polarisation": {"at 36° from c": 1.66, "at 38° from b": 1.67, "at 32° from a": 1.68}, "birefringence_at_long_wavelengths": 0.022, "birefringence_at_589_nm": 0.023, "abbe_number": 75, "onset_of_direct_absorption_at_1_per_μm_eV": 6.3, "onset_above_band_gap_eV": 0.7, "onset_of_direct_absorption_at_10_per_μm_eV": 7.97, "direct_absorption_at_589_nm_per_μm": 0, "efficiency_of_an_ideal_solar_cell_0.5_μm_thick_by_direct_absorption_percent": 0.0}, "ground_state": {"method": "r²SCAN+U", "program": "dft", "energy_above_hull_meV_per_atom": 0, "magnetic_order": "antiferromagnetic"}, "notes_on_the_results": {"notes": ["Every transition is moved up by 1.07 eV, which makes the least direct gap 5.68 eV, as in HSE06. The band gap in HSE06 is 5.60 eV, and without phonons nothing is absorbed between the two.", "The transition across r²SCAN+U's least direct gap is forbidden or nearly so: its Kane energy 2|p|²/m is under 0.01 eV. The first transition at that point whose mean Kane energy is 1 eV or more lies 2.58 eV higher.", "Direct absorption that is under 1 per μm, but can still matter in a thick piece, begins at the least direct gap of 5.68 eV.", "Some polarisation reaches 1 per μm at 6.06 eV, but from 6.64 to 6.80 eV none does, and only at 7.17 eV do they all. The first polarisation lies nearly perpendicular to the ac plane and the last at 25° from c, 70° apart. In between, the strongest absorption falls back to 0.45 per μm, at 6.16 eV.", "Up to 13 eV, the mean ε₂, smoothed by 0.1 eV, has a peak of 3.5 at 12.0 eV.", "A weaker band lies below the main absorption, and the onset at 1 per μm may be either's."]}, "run_times": {"this_property": ["HSE06 single point with band energies (44 atoms, 12 k-points, bands at 7 k-points, spin-polarised): 87 s on 16 vCPUs (AMD EPYC).", "r²SCAN+U single point with independent-particle optics (44 atoms, 84 k-points, 287 bands, k·p interpolation between the k-points, spin-polarised): 3.2 min on 16 vCPUs (AMD EPYC).", "r²SCAN+U single point with independent-particle optics (44 atoms, 84 k-points, 1 k-point for the optics, 95 empty bands, spin-polarised): 80 s on 16 vCPUs (AMD EPYC).", "Together these used 96 vCPU-minutes."]}}